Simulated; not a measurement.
{"formula": "NbFeRuIr", "space_group": "Pmmm", "property": "band gap", "method": {"name": "HSE06, without phonons or spin–orbit coupling", "program": "dft", "known_error": "In our tests HSE06 closed several narrow gaps, of up to 0.3 eV, and an optical one of 0.75 eV. A zero can also be false where the real crystal has a lower symmetry."}, "notes": ["The remaining notes are on the crystal's structure and ground state.", "r²SCAN puts the magnetic metals Cr, Fe and Co too low in energy beside many of their compounds, so one that has been made can seem unstable, most of all where that element is among its competing phases.", "r²SCAN can give a metal moments that are too large, or that the real one lacks, and can choose the wrong order."], "values": {"band_gap_eV": 0.0}, "structure": {"cell": {"a": 3.565, "b": 3.964, "c": 4.061}, "sites": [["Nb", "1a", 0, 0, 0], ["Fe", "1g", 0, 0.5, 0.5], ["Ru", "1f", 0.5, 0.5, 0], ["Ir", "1d", 0.5, 0, 0.5]], "relaxed_in": "r²SCAN", "starting_structure": "a calculated one from the Alexandria database"}, "ground_state": {"method": "r²SCAN", "program": "dft", "energy_above_hull_meV_per_atom": 67, "band_gap_eV": 0.0, "band_gap_with_spin_orbit_eV": 0.0, "magnetic_order": "antiferromagnetic"}, "run_times": {"this_property": ["HSE06 single point with band energies (8 atoms, 128 k-points, bands at 8 k-points, spin-polarised): 42 s on 16 vCPUs (AMD EPYC).", "HSE06 single point (8 atoms, 128 k-points, spin-polarised): 43 s on 16 vCPUs (AMD EPYC).", "Together these used 23 vCPU-minutes."]}}